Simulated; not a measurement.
{"formula": "C26H30I6N4S2", "space_group": "P-1", "property": "electric field gradients and quadrupole couplings", "method": {"name": "r²SCAN+rVV10", "program": "dft", "known_error": "In our tests on 74 crystals, 83 quadrupole couplings of various elements lay typically 10% from the measured ones, and within 25% four times in five, though small ones can be far off."}, "notes": ["The gradients are for atoms at rest. Vzz is the tensor's principal value of largest size. A coupling is the size of eQVzz/h, for the isotope's tabulated quadrupole moment Q (Stone, IAEA, INDC(NDS)-0833, 2021). A site's number counts its element's sites in the structure's order.", "Spin–orbit coupling is left out, which can move the gradients at and beside I. In our tests it moved some heavy elements' by next to nothing, and Bi's in Bi₂Se₃ by over half.", "Our tests had no ²H, and no ¹⁴N in a molecule. Where water or a CH₃, NH₃ or NH₄ group turns, a measured coupling is an average, and can be far smaller.", "The remaining notes are on the crystal's structure and ground state.", "In a crystal of molecules, the gap in r²SCAN+rVV10 was typically 35 to 45% narrower than by G₀W₀ in our tests.", "With spin–orbit coupling a gap in r²SCAN+rVV10 is usually too narrow, so it needn't be nearer the real one than the gap without."], "caution": "Some of these results are doubtful; see the notes after them.", "structure": {"cell": {"a": 8.78, "b": 9.009, "c": 11.944, "alpha": 71.74, "beta": 86.3, "gamma": 68.12}, "sites": [["C", "2i", 0.0156, 0.3305, 0.4463], ["C", "2i", 0.0236, 0.1881, 0.5554], ["C", "2i", 0.042, 0.924, 0.76], ["C", "2i", 0.0765, 0.9164, 0.2516], ["C", "2i", 0.0845, 0.7857, 0.3543], ["C", "2i", 0.1405, 0.0281, 0.5687], ["C", "2i", 0.1503, 0.8951, 0.671], ["C", "2i", 0.177, 0.906, 0.1517], ["C", "2i", 0.2156, 0.3517, 0.8863], ["C", "2i", 0.2354, 0.0453, 0.9593], ["C", "2i", 0.258, 0.7242, 0.7032], ["C", "2i", 0.3252, 0.1669, 0.9373], ["C", "2i", 0.3232, 0.4559, 0.8612], ["H", "2i", 0.0458, 0.2873, 0.369], ["H", "2i", 0.1055, 0.5683, 0.57], ["H", "2i", 0.1065, 0.3832, 0.4548], ["H", "2i", 0.1233, 0.3909, 0.9481], ["H", "2i", 0.1766, 0.6612, 0.3644], ["H", "2i", 0.15, 0.3728, 0.8044], ["H", "2i", 0.1491, 0.0853, 0.8838], ["H", "2i", 0.2246, 0.0058, 0.4998], ["H", "2i", 0.2746, 0.7872, 0.1516], ["H", "2i", 0.3232, 0.9181, 0.9662], ["H", "2i", 0.3544, 0.6666, 0.6511], ["H", "2i", 0.3885, 0.1465, 0.02], ["H", "2i", 0.3848, 0.4401, 0.9433], ["H", "2i", 0.4163, 0.4165, 0.8004], ["H", "2i", 0.4194, 0.134, 0.8751], ["N", "2i", 0.1431, 0.0415, 0.0645], ["N", "2i", 0.231, 0.635, 0.8067], ["S", "2i", 0.0693, 0.7515, 0.8812], ["I", "2i", 0.2941, 0.4341, 0.1853], ["I", "2i", 0.4269, 0.0672, 0.3007], ["I", "2i", 0.4602, 0.2967, 0.5802]], "relaxed_in": "r²SCAN+rVV10", "starting_structure": "a measured one from the Crystallography Open Database"}, "values": {"sites": {"C1": {"Vzz_1e21_V_per_m2": 0.93, "asymmetry": 0.13}, "C2": {"Vzz_1e21_V_per_m2": 2.91, "asymmetry": 0.12}, "C3": {"Vzz_1e21_V_per_m2": -2.52, "asymmetry": 0.35}, "C4": {"Vzz_1e21_V_per_m2": 1.91, "asymmetry": 0.47}, "C5": {"Vzz_1e21_V_per_m2": 3.49, "asymmetry": 0.09}, "C6": {"Vzz_1e21_V_per_m2": 3.3, "asymmetry": 0.22}, "C7": {"Vzz_1e21_V_per_m2": 1.8, "asymmetry": 0.53}, "C8": {"Vzz_1e21_V_per_m2": 3.51, "asymmetry": 0.21}, "C9": {"Vzz_1e21_V_per_m2": 0.81, "asymmetry": 0.86}, "C10": {"Vzz_1e21_V_per_m2": 2.68, "asymmetry": 0.27}, "C11": {"Vzz_1e21_V_per_m2": 3.29, "asymmetry": 0.86}, "C12": {"Vzz_1e21_V_per_m2": -0.79, "asymmetry": 0.92}, "C13": {"Vzz_1e21_V_per_m2": 3.85, "asymmetry": 0.23}, "H1": {"Vzz_1e21_V_per_m2": 2.79, "asymmetry": 0.04, "isotope": "2H", "quadrupole_coupling_size_MHz": 0.193, "highest_NQR_line_MHz": 0.147}, "H2": {"Vzz_1e21_V_per_m2": 2.75, "asymmetry": 0.04, "isotope": "2H", "quadrupole_coupling_size_MHz": 0.19, "highest_NQR_line_MHz": 0.144}, "H3": {"Vzz_1e21_V_per_m2": 2.75, "asymmetry": 0.03, "isotope": "2H", "quadrupole_coupling_size_MHz": 0.19, "highest_NQR_line_MHz": 0.144}, "H4": {"Vzz_1e21_V_per_m2": 2.71, "asymmetry": 0.04, "isotope": "2H", "quadrupole_coupling_size_MHz": 0.188, "highest_NQR_line_MHz": 0.143}, "H5": {"Vzz_1e21_V_per_m2": 2.78, "asymmetry": 0.07, "isotope": "2H", "quadrupole_coupling_size_MHz": 0.192, "highest_NQR_line_MHz": 0.147}, "H6": {"Vzz_1e21_V_per_m2": 2.69, "asymmetry": 0.04, "isotope": "2H", "quadrupole_coupling_size_MHz": 0.186, "highest_NQR_line_MHz": 0.142}, "H7": {"Vzz_1e21_V_per_m2": 2.68, "asymmetry": 0.04, "isotope": "2H", "quadrupole_coupling_size_MHz": 0.186, "highest_NQR_line_MHz": 0.141}, "H8": {"Vzz_1e21_V_per_m2": 2.78, "asymmetry": 0.06, "isotope": "2H", "quadrupole_coupling_size_MHz": 0.192, "highest_NQR_line_MHz": 0.147}, "H9": {"Vzz_1e21_V_per_m2": 2.65, "asymmetry": 0.05, "isotope": "2H", "quadrupole_coupling_size_MHz": 0.183, "highest_NQR_line_MHz": 0.14}, "H10": {"Vzz_1e21_V_per_m2": 2.63, "asymmetry": 0.07, "isotope": "2H", "quadrupole_coupling_size_MHz": 0.182, "highest_NQR_line_MHz": 0.139}, "H11": {"Vzz_1e21_V_per_m2": 2.69, "asymmetry": 0.06, "isotope": "2H", "quadrupole_coupling_size_MHz": 0.186, "highest_NQR_line_MHz": 0.142}, "H12": {"Vzz_1e21_V_per_m2": 2.68, "asymmetry": 0.03, "isotope": "2H", "quadrupole_coupling_size_MHz": 0.185, "highest_NQR_line_MHz": 0.141}, "H13": {"Vzz_1e21_V_per_m2": 2.6, "asymmetry": 0.08, "isotope": "2H", "quadrupole_coupling_size_MHz": 0.18, "highest_NQR_line_MHz": 0.139}, "H14": {"Vzz_1e21_V_per_m2": 2.62, "asymmetry": 0.1, "isotope": "2H", "quadrupole_coupling_size_MHz": 0.181, "highest_NQR_line_MHz": 0.141}, "H15": {"Vzz_1e21_V_per_m2": 2.67, "asymmetry": 0.04, "isotope": "2H", "quadrupole_coupling_size_MHz": 0.184, "highest_NQR_line_MHz": 0.14}, "N1": {"Vzz_1e21_V_per_m2": -6.08, "asymmetry": 0.15, "isotope": "14N", "quadrupole_coupling_size_MHz": 3.01, "highest_NQR_line_MHz": 2.37}, "N2": {"Vzz_1e21_V_per_m2": -2.57, "asymmetry": 0.27, "isotope": "14N", "quadrupole_coupling_size_MHz": 1.27, "highest_NQR_line_MHz": 1.04}, "S": {"Vzz_1e21_V_per_m2": 27.2, "asymmetry": 0.67, "isotope": "33S", "quadrupole_coupling_size_MHz": 45.6, "highest_NQR_line_MHz": 24.5}, "I1": {"Vzz_1e21_V_per_m2": 68.1, "asymmetry": 0.01, "Vzz_axis": "towards a neighbouring I", "isotope": "127I", "quadrupole_coupling_size_MHz": 1133, "highest_NQR_line_MHz": 340}, "I2": {"Vzz_1e21_V_per_m2": 141, "asymmetry": 0.03, "Vzz_axis": "towards a neighbouring I", "isotope": "127I", "quadrupole_coupling_size_MHz": 2350, "highest_NQR_line_MHz": 705}, "I3": {"Vzz_1e21_V_per_m2": 72.3, "asymmetry": 0.06, "Vzz_axis": "towards a neighbouring I", "isotope": "127I", "quadrupole_coupling_size_MHz": 1203, "highest_NQR_line_MHz": 361}}}, "ground_state": {"method": "r²SCAN+rVV10", "program": "dft", "energy_above_hull_meV_per_atom": 181, "magnetic_order": "none"}, "notes_on_the_results": {"notes": ["By Löwdin's projections, I1's p orbital along the axis of Vzz holds 1.47 electrons, and the two across it 1.95 each on average; I2's p orbital along the axis of Vzz holds 1.08 electrons, and the two across it 1.97 each on average; I3's p orbital along the axis of Vzz holds 1.44 electrons, and the two across it 1.95 each on average. These counts move charge from anions to cations, so they compare only between sites with like neighbours, and to about 0.03 electron. In our tests such counts followed large changes of a gradient, but not always those of about 10%.", "Where the asymmetry is near 1, Vzz's sign and axis say little.", "The remaining notes are on the crystal's structure and ground state.", "The ground state's band edges weren't searched for again with spin–orbit coupling, so its gap with that may be too wide."]}, "run_times": {"this_property": ["r²SCAN+rVV10 single point with electric field gradients (68 atoms, 60 k-points): 57 s on 16 vCPUs (Intel Xeon).", "r²SCAN+rVV10 single point (68 atoms, 60 k-points): 1.9 min on 16 vCPUs (Intel Xeon).", "Together these used 45 vCPU-minutes."]}}